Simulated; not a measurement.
{"material": "amorphous Ga₀.₈Hf₀.₂O₁.₆ on Ge", "family": "amorphous insulators on silicon, germanium and other cubic channels", "design": {"channel": "Ge", "host": "Ga", "guest": "Hf", "share": 0.2, "nitrogen": 0}, "what": "one periodic stack of amorphous Ga₀.₈Hf₀.₂O₁.₆ and Ge(001), with two interfaces", "formula": "Ga44Hf11Ge88O104", "method": "A stack is periodic, with two abrupt interfaces on Ge(001), and has no native oxide, interlayer, hydrogen or fixed charge. The insulator has just enough extra anions to take the electrons of the faces' cut bonds. The insulator was melted and quenched between the faces by the learned potential PET-MAD, with every mass set to 25 u, under restraints that keep the channel whole, its back bonds free of anions, the anions apart and the film unpolarised. Then r²SCAN relaxed it for up to about eight steps at one k-point, with the channel's inner planes held, and lined up the two sides by the potentials at their atoms. The insulator's edges are medians over 6 cells of the glass alone, which PET-MAD quenched and r²SCAN relaxed. They are from PBE0 with 1/ε∞ of exact exchange, in one snapshot of PET-MAD's zero-point and 300 K vibrations. The channel's edges are HSE06's at r²SCAN's lattice, with the valence edge raised as spin–orbit coupling raises r²SCAN's. The code is our DFT code, but for the channel's lattice and spin–orbit shift and the glass's ε∞, which are VASP's.", "check_against_measurements": {"summary": "This method failed its check, against internal photoemission from one group on 12 channels and photoemission from seven groups on silicon. Between channels, a change in the insulator's conduction edge over the channel's valence edge was 0.68 eV off (root mean square), where 0.5 was allowed and predicting no change gives 0.70. A change of insulator was 0.69 eV off for electrons, against 0.64, and 0.87 for holes, against 0.92. Without silica, both were about twice as far off as predicting no change. Against internal photoemission, the conduction edges of insulators other than silica lay 0.5 eV too low on silicon, on average, and 0.5 eV too high on germanium. Barriers for holes were 0.7 eV too high on average, and Al₂O₃'s and HfO₂'s on silicon 0.9 to 2.3 eV too high. Nine of the alloy channels weren't compared, SiGe among them. The channel's gap, which the barrier for electrons subtracts, is unchecked, as are the density, the permittivity and the bonds.", "properties": {}}, "caveats": ["The potential feels no long-range field, and it sets where the ions near the interface end up, and so the interface's dipole. Melting eight pairs again in r²SCAN moved their mean barriers by up to 0.7 eV, and the standard errors leave that out.", "A stack has a gap if r²SCAN gives it over 0.3 eV at its one k-point. The others are averaged in, and the mean is unsound if they are the majority.", "By our own rule, a cell is partly crystallised if its cations' strongest Bragg peak is over half a perfect crystal's. Glassy ones have 0.15 to 0.4 of it, and some lie between.", "The hybrid's gaps of these glasses can miss those of real films by about 2 eV either way. Silica's is 9.9 eV against a measured 8.9 (Afanas'ev and Stesmans, 2000)."], "this_stack": {"electron_barrier_ev": 0.201, "hole_barrier_ev": 4.255, "r2scan_gap_at_one_k_point_ev": 0.668}, "mean_of_all_stacks": {"electron_barrier_ev": 0.815, "hole_barrier_ev": 3.643, "percent_with_a_gap": 90.0}, "partly_crystallised": false, "strongest_bragg_peak_of_the_cations": 0.192, "mean_atom_of_the_channel_faces": {"bonds_to_insulator_anions": 2.062, "bonds_to_insulator_cations": 0.0, "bonds_along_the_face": 0.0, "share_with_under_four_bonds": 0.0}, "largest_force_left_ev_angstrom": 0.151, "quench_ps": 14.4, "structure_from_learned_potential": {"lattice_angstrom": [[11.361, 0.0, 0.0], [0.0, 11.361, 0.0], [0.0, 0.0, 32.235]], "sites_fractional": [["Ge", 0.9871, 0.9517, 0.4478], ["Ge", 0.2853, 0.2341, 0.4406], ["Ge", 0.0354, 0.5144, 0.4444], ["Ge", 0.2426, 0.73, 0.4344], ["Ge", 0.5399, 0.0159, 0.4389], ["Ge", 0.7484, 0.2267, 0.4438], ["Ge", 0.4908, 0.4677, 0.4422], ["Ge", 0.7668, 0.7534, 0.4401], ["Ge", 0.1365, 0.363, 0.4018], ["Ge", 0.3918, 0.1117, 0.3931], ["Ge", 0.1237, 0.8674, 0.3953], ["Ge", 0.3841, 0.6129, 0.3964], ["Ge", 0.6391, 0.3671, 0.3984], ["Ge", 0.8878, 0.1108, 0.4022], ["Ge", 0.6383, 0.8706, 0.3953], ["Ge", 0.8842, 0.6151, 0.399], ["Ge", 0.0029, 0.2465, 0.3566], ["Ge", 0.2492, 0.9974, 0.3531], ["Ge", 0.9969, 0.746, 0.3524], ["Ge", 0.2495, 0.4941, 0.3538], ["Ge", 0.5054, 0.2523, 0.3524], ["Ge", 0.7568, 0.0026, 0.3531], ["Ge", 0.5028, 0.7492, 0.3539], ["Ge", 0.7532, 0.4999, 0.3542], ["Ge", 0.125, 0.125, 0.3084], ["Ge", 0.375, 0.375, 0.3084], ["Ge", 0.125, 0.625, 0.3084], ["Ge", 0.375, 0.875, 0.3084], ["Ge", 0.625, 0.125, 0.3084], ["Ge", 0.875, 0.375, 0.3084], ["Ge", 0.625, 0.625, 0.3084], ["Ge", 0.875, 0.875, 0.3084], ["Ge", 0.0, 0.0, 0.2643], ["Ge", 0.25, 0.25, 0.2643], ["Ge", 0.0, 0.5, 0.2643], ["Ge", 0.25, 0.75, 0.2643], ["Ge", 0.5, 0.0, 0.2643], ["Ge", 0.75, 0.25, 0.2643], ["Ge", 0.5, 0.5, 0.2643], ["Ge", 0.75, 0.75, 0.2643], ["Ge", 0.125, 0.375, 0.2203], ["Ge", 0.375, 0.125, 0.2203], ["Ge", 0.125, 0.875, 0.2203], ["Ge", 0.375, 0.625, 0.2203], ["Ge", 0.625, 0.375, 0.2203], ["Ge", 0.875, 0.125, 0.2203], ["Ge", 0.625, 0.875, 0.2203], ["Ge", 0.875, 0.625, 0.2203], ["Ge", 0.0, 0.25, 0.1762], ["Ge", 0.25, 0.0, 0.1762], ["Ge", 0.0, 0.75, 0.1762], ["Ge", 0.25, 0.5, 0.1762], ["Ge", 0.5, 0.25, 0.1762], ["Ge", 0.75, 0.0, 0.1762], ["Ge", 0.5, 0.75, 0.1762], ["Ge", 0.75, 0.5, 0.1762], ["Ge", 0.125, 0.125, 0.1322], ["Ge", 0.375, 0.375, 0.1322], ["Ge", 0.125, 0.625, 0.1322], ["Ge", 0.375, 0.875, 0.1322], ["Ge", 0.625, 0.125, 0.1322], ["Ge", 0.875, 0.375, 0.1322], ["Ge", 0.625, 0.625, 0.1322], ["Ge", 0.875, 0.875, 0.1322], ["Ge", 0.0036, 0.9956, 0.0872], ["Ge", 0.245, 0.2571, 0.0857], ["Ge", 0.0006, 0.5009, 0.0869], ["Ge", 0.2536, 0.7486, 0.0841], ["Ge", 0.4919, 0.0059, 0.0866], ["Ge", 0.7509, 0.2497, 0.0856], ["Ge", 0.502, 0.4988, 0.087], ["Ge", 0.7486, 0.7519, 0.0881], ["Ge", 0.1253, 0.3868, 0.038], ["Ge", 0.3674, 0.1314, 0.0415], ["Ge", 0.1238, 0.8722, 0.039], ["Ge", 0.3878, 0.625, 0.0395], ["Ge", 0.6223, 0.3742, 0.0406], ["Ge", 0.8836, 0.1245, 0.0433], ["Ge", 0.619, 0.8794, 0.0449], ["Ge", 0.8942, 0.6456, 0.0456], ["Ge", 0.0196, 0.2318, 0.9964], ["Ge", 0.2285, 0.0233, 0.9949], ["Ge", 0.9753, 0.8053, 0.9843], ["Ge", 0.2714, 0.5023, 0.9911], ["Ge", 0.4685, 0.2773, 0.9955], ["Ge", 0.7577, 0.9907, 0.0031], ["Ge", 0.5393, 0.7293, 0.9948], ["Ge", 0.7556, 0.5205, 0.0072], ["Ga", 0.6582, 0.4806, 0.5851], ["O", 0.7299, 0.3428, 0.8949], ["Ga", 0.7449, 0.742, 0.8511], ["O", 0.4924, 0.435, 0.8903], ["O", 0.6684, 0.6368, 0.9777], ["Ga", 0.4485, 0.2842, 0.9019], ["O", 0.4823, 0.7237, 0.5361], ["O", 0.3554, 0.1143, 0.7115], ["O", 0.2502, 0.3927, 0.5231], ["Ga", 0.2668, 0.0709, 0.9022], ["Hf", 0.8292, 0.7557, 0.7546], ["Ga", 0.2472, 0.5768, 0.7975], ["Ga", 0.2153, 0.3063, 0.7754], ["O", 0.2966, 0.983, 0.9478], ["Ga", 0.5006, 0.4233, 0.7702], ["O", 0.3272, 0.9977, 0.8487], ["O", 0.3943, 0.477, 0.5813], ["O", 0.9673, 0.3824, 0.8743], ["O", 0.7166, 0.8814, 0.5423], ["O", 0.9368, 0.6725, 0.6263], ["Ga", 0.5421, 0.6624, 0.7094], ["O", 0.9707, 0.1059, 0.8213], ["O", 0.1312, 0.8442, 0.5847], ["O", 0.9462, 0.7007, 0.945], ["O", 0.7782, 0.0659, 0.6825], ["O", 0.4049, 0.2405, 0.6284], ["Ga", 0.5895, 0.9082, 0.7705], ["O", 0.5786, 0.3574, 0.5621], ["O", 0.6182, 0.7107, 0.7584], ["Ga", 0.5091, 0.6808, 0.8012], ["Ga", 0.3129, 0.0937, 0.5326], ["Hf", 0.7551, 0.6671, 0.639], ["O", 0.9803, 0.2859, 0.5655], ["Hf", 0.6731, 0.407, 0.6817], ["O", 0.3555, 0.9531, 0.6453], ["O", 0.5455, 0.9396, 0.8816], ["Ga", 0.9972, 0.6476, 0.6818], ["O", 0.1699, 0.1077, 0.6552], ["O", 0.2267, 0.5816, 0.9467], ["Hf", 0.1565, 0.1018, 0.7189], ["Ga", 0.481, 0.05, 0.8443], ["O", 0.3515, 0.9407, 0.5522], ["Ga", 0.4553, 0.1715, 0.753], ["O", 0.1474, 0.6211, 0.4553], ["O", 0.1141, 0.7493, 0.8811], ["O", 0.8076, 0.2907, 0.488], ["O", 0.6979, 0.6401, 0.5762], ["O", 0.7671, 0.0603, 0.8683], ["Ga", 0.3168, 0.3828, 0.6206], ["O", 0.7642, 0.086, 0.7744], ["Ga", 0.0075, 0.7328, 0.8357], ["Ga", 0.1361, 0.8128, 0.756], ["Ga", 0.0448, 0.8941, 0.8991], ["O", 0.732, 0.1601, 0.5656], ["Ga", 0.3005, 0.6472, 0.66], ["O", 0.5829, 0.2764, 0.7435], ["O", 0.3105, 0.2165, 0.8884], ["O", 0.8253, 0.494, 0.9576], ["O", 0.8158, 0.4807, 0.654], ["Hf", 0.0741, 0.1834, 0.6036], ["O", 0.806, 0.4166, 0.5762], ["O", 0.6328, 0.1298, 0.4584], ["O", 0.3508, 0.7448, 0.8698], ["O", 0.9488, 0.2571, 0.6436], ["O", 0.2878, 0.8123, 0.4766], ["O", 0.8016, 0.3104, 0.7198], ["Ga", 0.8296, 0.2818, 0.5434], ["Ga", 0.8494, 0.0101, 0.734], ["Ga", 0.1707, 0.4352, 0.7014], ["O", 0.0102, 0.48, 0.4962], ["Ga", 0.9528, 0.2631, 0.8315], ["Hf", 0.5732, 0.201, 0.5945], ["O", 0.856, 0.6864, 0.8116], ["O", 0.5187, 0.2234, 0.9485], ["O", 0.7048, 0.0426, 0.9555], ["O", 0.0685, 0.5982, 0.8122], ["O", 0.5193, 0.0575, 0.7878], ["Ga", 0.6535, 0.7358, 0.5326], ["O", 0.0385, 0.4879, 0.6762], ["O", 0.6409, 0.2796, 0.6442], ["O", 0.4144, 0.5562, 0.7903], ["O", 0.8275, 0.8529, 0.9928], ["Ga", 0.2386, 0.6453, 0.8957], ["O", 0.3, 0.4835, 0.6668], ["O", 0.2136, 0.9207, 0.7215], ["Ga", 0.3655, 0.8898, 0.701], ["O", 0.1693, 0.3258, 0.6141], ["O", 0.611, 0.0311, 0.6182], ["O", 0.4586, 0.8359, 0.7998], ["O", 0.2141, 0.6417, 0.5494], ["O", 0.12, 0.0317, 0.8807], ["Hf", 0.4189, 0.3681, 0.526], ["Ga", 0.3041, 0.844, 0.8245], ["Ga", 0.4096, 0.8472, 0.5088], ["O", 0.4028, 0.3333, 0.4591], ["O", 0.6865, 0.6884, 0.48], ["O", 0.9246, 0.9063, 0.7705], ["O", 0.1947, 0.1327, 0.781], ["O", 0.016, 0.7288, 0.7328], ["O", 0.1397, 0.889, 0.8088], ["Ga", 0.7063, 0.2094, 0.8639], ["Ga", 0.8712, 0.3758, 0.9227], ["O", 0.0883, 0.3349, 0.8111], ["Ga", 0.0667, 0.9631, 0.5512], ["Ga", 0.8723, 0.1992, 0.6868], ["O", 0.793, 0.2806, 0.8187], ["Hf", 0.9493, 0.4255, 0.6169], ["O", 0.1481, 0.6949, 0.6539], ["Ga", 0.7925, 0.6654, 0.9354], ["O", 0.8273, 0.6681, 0.6999], ["Ga", 0.3691, 0.6324, 0.5646], ["O", 0.0305, 0.923, 0.9529], ["O", 0.2111, 0.4704, 0.756], ["O", 0.4342, 0.1934, 0.547], ["Ga", 0.4992, 0.7838, 0.8919], ["Ga", 0.1355, 0.5009, 0.5317], ["O", 0.3809, 0.3025, 0.7773], ["Ga", 0.0909, 0.6829, 0.5976], ["O", 0.6217, 0.4469, 0.8075], ["O", 0.3857, 0.7217, 0.7012], ["O", 0.9291, 0.8687, 0.8573], ["O", 0.054, 0.5272, 0.5817], ["O", 0.5456, 0.1929, 0.8609], ["O", 0.9799, 0.1047, 0.7179], ["O", 0.3571, 0.7246, 0.6125], ["O", 0.613, 0.529, 0.6387], ["O", 0.4791, 0.7547, 0.946], ["O", 0.4998, 0.9605, 0.487], ["Ga", 0.1247, 0.0477, 0.8234], ["O", 0.582, 0.675, 0.8533], ["O", 0.8736, 0.851, 0.4615], ["Ga", 0.6932, 0.9637, 0.9079], ["O", 0.0471, 0.9777, 0.4965], ["O", 0.6139, 0.7497, 0.6683], ["O", 0.7251, 0.8042, 0.9053], ["O", 0.5038, 0.4996, 0.4954], ["O", 0.2594, 0.1386, 0.482], ["O", 0.7315, 0.8886, 0.7275], ["O", 0.1698, 0.2797, 0.718], ["O", 0.5165, 0.9317, 0.7149], ["O", 0.7702, 0.8571, 0.6291], ["O", 0.1761, 0.0858, 0.5648], ["Ga", 0.7301, 0.2429, 0.7669], ["Ga", 0.8453, 0.9866, 0.821], ["Ga", 0.2901, 0.8728, 0.5997], ["O", 0.3688, 0.3872, 0.9745], ["Hf", 0.6543, 0.9303, 0.67], ["Hf", 0.6378, 0.4826, 0.8659], ["O", 0.7149, 0.8706, 0.8108], ["O", 0.9406, 0.2601, 0.951], ["O", 0.1386, 0.1439, 0.9777], ["O", 0.9476, 0.029, 0.5832], ["Ga", 0.3339, 0.1169, 0.6539], ["O", 0.2589, 0.7305, 0.7809], ["Ga", 0.0827, 0.4667, 0.8465], ["O", 0.7735, 0.5942, 0.8837], ["O", 0.2352, 0.5208, 0.856], ["O", 0.551, 0.4996, 0.7182], ["Hf", 0.7713, 0.9864, 0.5836]]}, "structure_after_r2scan": {"lattice_angstrom": [[11.361, 0.0, 0.0], [0.0, 11.361, 0.0], [0.0, 0.0, 32.235]], "sites_fractional": [["Ge", 0.983, 0.9562, 0.4475], ["Ge", 0.2796, 0.2413, 0.44], ["Ge", 0.0303, 0.5154, 0.4442], ["Ge", 0.2373, 0.7274, 0.4366], ["Ge", 0.5334, 0.0212, 0.4385], ["Ge", 0.7411, 0.229, 0.4426], ["Ge", 0.4841, 0.4741, 0.4428], ["Ge", 0.7658, 0.7586, 0.4404], ["Ge", 0.1312, 0.3655, 0.4017], ["Ge", 0.3868, 0.1167, 0.3935], ["Ge", 0.1224, 0.8674, 0.397], ["Ge", 0.38, 0.6165, 0.397], ["Ge", 0.6334, 0.3719, 0.3993], ["Ge", 0.8839, 0.1139, 0.4025], ["Ge", 0.6342, 0.8731, 0.3964], ["Ge", 0.8815, 0.618, 0.3998], ["Ge", 0.0012, 0.2463, 0.3555], ["Ge", 0.2482, 0.997, 0.353], ["Ge", 0.9966, 0.7466, 0.3525], ["Ge", 0.2486, 0.4946, 0.3535], ["Ge", 0.5041, 0.2534, 0.3522], ["Ge", 0.7552, 0.0021, 0.3531], ["Ge", 0.5022, 0.7495, 0.3535], ["Ge", 0.7522, 0.5006, 0.3539], ["Ge", 0.125, 0.125, 0.3084], ["Ge", 0.375, 0.375, 0.3084], ["Ge", 0.125, 0.625, 0.3084], ["Ge", 0.375, 0.875, 0.3084], ["Ge", 0.625, 0.125, 0.3084], ["Ge", 0.875, 0.375, 0.3084], ["Ge", 0.625, 0.625, 0.3084], ["Ge", 0.875, 0.875, 0.3084], ["Ge", 0.0, 0.0, 0.2643], ["Ge", 0.25, 0.25, 0.2643], ["Ge", 0.0, 0.5, 0.2643], ["Ge", 0.25, 0.75, 0.2643], ["Ge", 0.5, 0.0, 0.2643], ["Ge", 0.75, 0.25, 0.2643], ["Ge", 0.5, 0.5, 0.2643], ["Ge", 0.75, 0.75, 0.2643], ["Ge", 0.125, 0.375, 0.2203], ["Ge", 0.375, 0.125, 0.2203], ["Ge", 0.125, 0.875, 0.2203], ["Ge", 0.375, 0.625, 0.2203], ["Ge", 0.625, 0.375, 0.2203], ["Ge", 0.875, 0.125, 0.2203], ["Ge", 0.625, 0.875, 0.2203], ["Ge", 0.875, 0.625, 0.2203], ["Ge", 0.0, 0.25, 0.1762], ["Ge", 0.25, 0.0, 0.1762], ["Ge", 0.0, 0.75, 0.1762], ["Ge", 0.25, 0.5, 0.1762], ["Ge", 0.5, 0.25, 0.1762], ["Ge", 0.75, 0.0, 0.1762], ["Ge", 0.5, 0.75, 0.1762], ["Ge", 0.75, 0.5, 0.1762], ["Ge", 0.125, 0.125, 0.1322], ["Ge", 0.375, 0.375, 0.1322], ["Ge", 0.125, 0.625, 0.1322], ["Ge", 0.375, 0.875, 0.1322], ["Ge", 0.625, 0.125, 0.1322], ["Ge", 0.875, 0.375, 0.1322], ["Ge", 0.625, 0.625, 0.1322], ["Ge", 0.875, 0.875, 0.1322], ["Ge", 0.0021, 0.9971, 0.0875], ["Ge", 0.2431, 0.2587, 0.086], ["Ge", 0.9974, 0.5044, 0.0871], ["Ge", 0.2508, 0.7517, 0.0849], ["Ge", 0.4896, 0.0075, 0.0876], ["Ge", 0.749, 0.2513, 0.0863], ["Ge", 0.4998, 0.5002, 0.0874], ["Ge", 0.7468, 0.7532, 0.0883], ["Ge", 0.121, 0.3892, 0.0383], ["Ge", 0.3656, 0.1326, 0.0419], ["Ge", 0.1211, 0.8741, 0.0388], ["Ge", 0.3823, 0.6266, 0.0404], ["Ge", 0.6193, 0.3751, 0.0407], ["Ge", 0.8798, 0.1258, 0.0439], ["Ge", 0.6158, 0.8821, 0.0457], ["Ge", 0.8905, 0.6476, 0.0446], ["Ge", 0.0145, 0.2349, 0.9979], ["Ge", 0.2236, 0.0282, 0.9967], ["Ge", 0.9687, 0.8044, 0.9862], ["Ge", 0.2667, 0.5027, 0.9922], ["Ge", 0.4651, 0.2788, 0.9972], ["Ge", 0.7542, 0.9922, 0.0045], ["Ge", 0.5311, 0.7337, 0.9972], ["Ge", 0.7479, 0.5252, 0.0091], ["Ga", 0.6493, 0.4915, 0.5855], ["O", 0.7168, 0.3496, 0.8961], ["Ga", 0.7232, 0.7508, 0.8532], ["O", 0.4784, 0.4445, 0.8935], ["O", 0.6604, 0.6433, 0.9805], ["Ga", 0.4321, 0.2948, 0.9055], ["O", 0.4751, 0.7346, 0.5381], ["O", 0.3397, 0.1265, 0.7124], ["O", 0.2364, 0.4051, 0.5267], ["Ga", 0.2507, 0.0797, 0.9049], ["Hf", 0.8088, 0.7627, 0.7561], ["Ga", 0.2295, 0.5843, 0.798], ["Ga", 0.1978, 0.3159, 0.7754], ["O", 0.2898, 0.9895, 0.9488], ["Ga", 0.4858, 0.432, 0.7711], ["O", 0.3131, 0.0073, 0.8507], ["O", 0.3807, 0.4888, 0.583], ["O", 0.9519, 0.3886, 0.876], ["O", 0.7026, 0.8915, 0.544], ["O", 0.9248, 0.697, 0.6291], ["Ga", 0.5291, 0.6713, 0.7104], ["O", 0.9552, 0.1147, 0.8234], ["O", 0.1193, 0.8557, 0.5864], ["O", 0.9356, 0.7049, 0.9447], ["O", 0.76, 0.0756, 0.6844], ["O", 0.3861, 0.2522, 0.6287], ["Ga", 0.5709, 0.9179, 0.7722], ["O", 0.5642, 0.3702, 0.5635], ["O", 0.6032, 0.7191, 0.76], ["Ga", 0.4926, 0.688, 0.8025], ["Ga", 0.3037, 0.1004, 0.5317], ["Hf", 0.7438, 0.6817, 0.6395], ["O", 0.9675, 0.2921, 0.5658], ["Hf", 0.6627, 0.4195, 0.6813], ["O", 0.3408, 0.9632, 0.6467], ["O", 0.5307, 0.9494, 0.8837], ["Ga", 0.9828, 0.6588, 0.6831], ["O", 0.1552, 0.1183, 0.6561], ["O", 0.2197, 0.5823, 0.9475], ["Hf", 0.1414, 0.1106, 0.7196], ["Ga", 0.4652, 0.0613, 0.8468], ["O", 0.3418, 0.9488, 0.553], ["Ga", 0.4377, 0.1808, 0.7548], ["O", 0.1469, 0.6151, 0.4584], ["O", 0.098, 0.7531, 0.8814], ["O", 0.7962, 0.2951, 0.4876], ["O", 0.6917, 0.6502, 0.5767], ["O", 0.7504, 0.0689, 0.8692], ["Ga", 0.2967, 0.3935, 0.6197], ["O", 0.7489, 0.0939, 0.7757], ["Ga", 0.9825, 0.7312, 0.8395], ["Ga", 0.1174, 0.8247, 0.758], ["Ga", 0.0311, 0.8998, 0.9001], ["O", 0.7183, 0.1712, 0.5667], ["Ga", 0.289, 0.6555, 0.6601], ["O", 0.5663, 0.2841, 0.7465], ["O", 0.2959, 0.225, 0.8908], ["O", 0.8126, 0.4988, 0.9587], ["O", 0.8058, 0.4898, 0.6524], ["Hf", 0.0598, 0.1886, 0.6034], ["O", 0.7938, 0.4218, 0.5764], ["O", 0.6277, 0.1319, 0.4589], ["O", 0.333, 0.7569, 0.8723], ["O", 0.9324, 0.2597, 0.6435], ["O", 0.2781, 0.8028, 0.4812], ["O", 0.7861, 0.3183, 0.7204], ["Ga", 0.8173, 0.2908, 0.5424], ["Ga", 0.8333, 0.0171, 0.7352], ["Ga", 0.1546, 0.4445, 0.7013], ["O", 0.9973, 0.4839, 0.4961], ["Ga", 0.9365, 0.272, 0.8324], ["Hf", 0.5586, 0.2134, 0.5946], ["O", 0.833, 0.6936, 0.8135], ["O", 0.5102, 0.2259, 0.949], ["O", 0.6984, 0.0494, 0.9577], ["O", 0.0451, 0.6015, 0.814], ["O", 0.5009, 0.0662, 0.7896], ["Ga", 0.6452, 0.7438, 0.5326], ["O", 0.0223, 0.4986, 0.6766], ["O", 0.6238, 0.2915, 0.6453], ["O", 0.3971, 0.5651, 0.7902], ["O", 0.8205, 0.8556, 0.9913], ["Ga", 0.2243, 0.6513, 0.8971], ["O", 0.2844, 0.4922, 0.6671], ["O", 0.199, 0.93, 0.7229], ["Ga", 0.3496, 0.8973, 0.7019], ["O", 0.1451, 0.34, 0.6165], ["O", 0.5972, 0.0435, 0.6193], ["O", 0.4403, 0.8423, 0.8005], ["O", 0.2003, 0.6504, 0.5534], ["O", 0.1056, 0.0394, 0.8824], ["Hf", 0.4044, 0.3785, 0.5262], ["Ga", 0.2875, 0.8545, 0.8261], ["Ga", 0.4013, 0.856, 0.5091], ["O", 0.3939, 0.3415, 0.4604], ["O", 0.6824, 0.6966, 0.4809], ["O", 0.9063, 0.9137, 0.7729], ["O", 0.1788, 0.1438, 0.7817], ["O", 0.9978, 0.7409, 0.734], ["O", 0.1291, 0.9059, 0.809], ["Ga", 0.6897, 0.2181, 0.8644], ["Ga", 0.858, 0.3787, 0.9251], ["O", 0.0737, 0.3418, 0.8126], ["Ga", 0.0564, 0.9713, 0.5511], ["Ga", 0.8574, 0.2066, 0.6876], ["O", 0.7776, 0.2898, 0.8192], ["Hf", 0.9401, 0.4298, 0.6164], ["O", 0.1366, 0.7029, 0.6554], ["Ga", 0.7802, 0.6741, 0.9376], ["O", 0.8097, 0.6729, 0.7016], ["Ga", 0.3586, 0.6434, 0.565], ["O", 0.0267, 0.9218, 0.9544], ["O", 0.1912, 0.48, 0.7564], ["O", 0.4211, 0.2036, 0.5482], ["Ga", 0.481, 0.7949, 0.8945], ["Ga", 0.1203, 0.5156, 0.5312], ["O", 0.3632, 0.3131, 0.7779], ["Ga", 0.0771, 0.6945, 0.5992], ["O", 0.6028, 0.4578, 0.8099], ["O", 0.3724, 0.7299, 0.7021], ["O", 0.9149, 0.8758, 0.8586], ["O", 0.0299, 0.543, 0.5809], ["O", 0.5294, 0.2046, 0.862], ["O", 0.9644, 0.1108, 0.719], ["O", 0.3467, 0.7355, 0.6136], ["O", 0.6024, 0.5418, 0.6391], ["O", 0.4698, 0.758, 0.9481], ["O", 0.4776, 0.9775, 0.4868], ["Ga", 0.1109, 0.0605, 0.8253], ["O", 0.5626, 0.6842, 0.855], ["O", 0.871, 0.8558, 0.463], ["Ga", 0.679, 0.9735, 0.91], ["O", 0.0436, 0.9852, 0.4966], ["O", 0.6006, 0.7598, 0.6696], ["O", 0.711, 0.8141, 0.9069], ["O", 0.4903, 0.5104, 0.4964], ["O", 0.2457, 0.1541, 0.4833], ["O", 0.7166, 0.8965, 0.7279], ["O", 0.1511, 0.2893, 0.7185], ["O", 0.5001, 0.9409, 0.7165], ["O", 0.7543, 0.8702, 0.6304], ["O", 0.1669, 0.0939, 0.5658], ["Ga", 0.715, 0.2504, 0.7674], ["Ga", 0.8302, 0.9939, 0.8224], ["Ga", 0.279, 0.8828, 0.6003], ["O", 0.3621, 0.3857, 0.9757], ["Hf", 0.6367, 0.9414, 0.6709], ["Hf", 0.6224, 0.4907, 0.8682], ["O", 0.6968, 0.8795, 0.812], ["O", 0.9329, 0.2651, 0.9527], ["O", 0.1333, 0.1477, 0.9786], ["O", 0.9353, 0.0371, 0.5835], ["Ga", 0.3192, 0.1276, 0.6547], ["O", 0.2369, 0.7383, 0.7835], ["Ga", 0.0676, 0.4721, 0.8481], ["O", 0.7554, 0.6038, 0.8859], ["O", 0.2196, 0.5297, 0.8561], ["O", 0.5409, 0.5087, 0.7194], ["Hf", 0.7569, 0.9979, 0.5845]]}, "definitions": "The barrier for holes is the channel's valence edge less the insulator's, and that for electrons is the insulator's conduction edge less the channel's. By our own rule, the glass's valence edge passes over one filled level for every 20 anions, which in oxides usually puts it 0.2 to 0.7 eV under the highest, and with nitrogen can put it further. Its conduction edge passes over up to as many empty levels that are spread over fewer than ten atoms.", "run_times": ["r²SCAN and HSE06 on the channel's crystal in our DFT code (8 atoms): 44 s on 16 vCPUs (Intel Xeon).", "melt, quench and vibrations of the glass with PET-MAD, 6 runs (117 atoms): 2,492 to 3,789 s each on 4 vCPUs (AMD EPYC).", "r²SCAN relaxation of the glass in our DFT code, 6 runs (117 atoms): 137 to 521 s each on 16 vCPUs (AMD EPYC, Intel Xeon).", "levels of the glass in our DFT code, once with HSE06 and twice with dielectric-dependent PBE0, 6 runs (117 atoms): 489 to 868 s each on 16 vCPUs (AMD EPYC).", "melt and quench of the insulator on the channel with PET-MAD, 10 runs (247 atoms): 598 to 1,613 s each on 16 vCPUs (AMD EPYC, Intel Xeon).", "r²SCAN relaxation of the stack in our DFT code, 10 runs (247 atoms): 286 to 769 s each on 16 vCPUs (Intel Xeon)."]}